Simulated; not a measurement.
{"formula": "Na2MgSi", "space_group": "P6_3/mmc", "property": "band gap under pressure", "method": {"name": "r²SCAN, from cells of slightly less and more volume with the shape and atoms relaxed, at 0 K", "program": "dft", "known_error": "In our tests of r²SCAN on nine mostly stiff crystals without moments, the gap's dE/d ln V was on average 1.0 eV from the measured one and its dE/dP 7 meV per GPa, though a soft crystal's error per GPa can be many times that."}, "caution": "Some of these results are doubtful; see the notes after them.", "structure": {"cell": {"a": 4.749, "c": 9.634}, "sites": [["Na", "4f", "1/3", "2/3", 0.5791], ["Mg", "2b", 0, 0, 0.25], ["Si", "2c", "1/3", "2/3", 0.25]], "relaxed_in": "r²SCAN", "starting_structure": "a calculated one from the Alexandria database"}, "values": {"gap_slope_with_pressure_meV_per_GPa": -25.6, "gap_slope_with_log_volume_eV": 0.75, "least_direct_gap_slope_with_log_volume_eV": -3.27, "hydrostatic_bulk_modulus_GPa": 29.4}, "ground_state": {"method": "r²SCAN", "program": "dft", "energy_above_hull_meV_per_atom": 5, "band_gap_eV": 0.22, "magnetic_order": "none"}, "notes_on_the_results": {"notes": ["With 1% less and more volume (steps of 0.01 in ln V), and the shape and atoms relaxed, the pressure changes by +0.30 and −0.29 GPa, which is a bulk modulus of 29.4 GPa. Each 1% of volume changes a by 0.23% and c by 0.53%.", "The r²SCAN gap changes by −8 meV when squeezed and by +8 meV when stretched, so dE/d ln V is 0.75 eV and dE/dP is −25.6 meV per GPa.", "The least direct gap changes by +33 meV when squeezed and by −33 meV when stretched, so its dE/d ln V is −3.27 eV and its dE/dP is 111.0 meV per GPa.", "A slope of under 1 eV in the volume is within the method's error, so even its sign is unsure.", "The remaining notes are on the crystal's structure and ground state.", "Learned potentials relaxed some other structures of this formula and put them higher, and DFT didn't calculate them, so one may still be lower.", "In r²SCAN, a gap as narrow as this crystal's is often half the real one, or less."]}, "run_times": {"this_property": ["r²SCAN relaxation in a fixed cell, 5 runs (8 atoms, 256 k-points): from 8 s (2 steps) to 10 s (1 step) on 4 vCPUs (Intel Xeon), summing to 47 s.", "r²SCAN single point with band energies, 3 runs (8 atoms, 196 k-points, bands at 87 k-points): 11 to 12 s each on 4 vCPUs (Intel Xeon), summing to 35 s.", "Together these used 5.5 vCPU-minutes."]}}